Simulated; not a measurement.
{"film": "amorphous In–Ga oxide (In:Ga = 1:1)", "defect": "a doubly ionised oxygen vacancy", "series": "Oxygen vacancies in whole cells of amorphous In–Ga–Zn oxides, from film to film", "method": "Plane-wave PAW DFT in our DFT code, at the one k-point (¼, ¼, ¼) and at the film's own fixed lattice. r²SCAN found the structures, with the middle of a smooth cutoff at 330 eV in the searches and then at 540 eV. HSE06, DD-PBE0 and HISS are single points at those structures, at 510 eV. DD-PBE0 has 1/ε∞ = 0.275 of exact exchange, by the film's calculated ε∞, and HISS is a double range-separated hybrid. An even number of electrons was relaxed without spin, and then tested for a lower magnetic state in r²SCAN, but not in the hybrids. \"HSE06, relaxed\" has each structure converged again in HSE06. The search alone was at the k-point (½, ½, ½). A site is named by the metals about its O in the perfect film. A vacancy's site is the O's place that is left over when all O are matched to those by the least movement. The vacancy was relaxed at every O, and again with each near O halfway into it. Further starts came from a learned potential, which relaxed nine hard shakes at every O, and annealed the 16 lowest sites for 16 ps at up to 900 K. The neutral vacancy was relaxed at every O and about the lowest ionised forms, with metals drawn together, but had no anneal of its own, which may raise the level. A neutral form counts only if it keeps its electrons, though one that gives them to the conduction band may lie lower. A minimum or a hop wasn't kept if its atoms that move over 0.5 Å (16 or more, for a neutral form) form a chain across the cell, and so join their own images. A glass can relax for good when it's disturbed. So at low or limiting minima the defect was undone and the film relaxed, and any gain of over 0.05 eV was added back there, and at each minimum that is nearer to that film than to the first. That test can miss a gain, so a low site may still owe some of its depth to one. It can also find a gain that a form hadn't taken, which puts that form too high. A vacancy's O was put back in its own place and in other holes, 24 of them for the lowest sites. Hops between those minima were then tried in rounds, the likeliest to carry the flow first, by nudged elastic bands, and each saddle was converged and relaxed down both sides. It gets the lesser of their gains, and lies no lower than either. A converged elastic band also joins its own ends, at its top, and a low one that failed to was run longer, with twice the images. A band can step over a narrow saddle or a gain, or pass through a minimum or a hop that spans the cell, and so may join its ends too low. A minimum's chain across the cell was counted from the first film. But once the search had ended, up to two refused minima of charge +2 were tested further, if they lay over 0.05 eV under the lowest and had no chain as counted from a film that had relaxed for good. Each was kept if it stayed that low after more tests for a gain, and also after allowing for its change against plain vacancies in a cell four times as large. A gain that those tests found was also added back at any kept minimum that is nearer to its film than to every earlier one. The long-range barrier is the top of the lowest way that was found from a site to its own periodic image, over the cell's lowest site, without the zero-point energy. The diffusivity D is that of one defect in equilibrium on the whole periodic network, as the mean of three axes. The search aims at the lowest way in any direction, so D is often that of one channel, which repeats from cell to cell. Rates are from harmonic transition-state theory with quantum modes and no thermal expansion, times Skodje and Truhlar's tunnelling factor for a parabolic barrier. A prefactor is one saddle's rate divided by exp(−barrier/kT), so it includes the zero-point energy, which the barrier leaves out. Every method's rate has r²SCAN's prefactor, in which any other mode within 15 cm⁻¹ of zero counts as 15. The modes are the whole cell's, at the search's settings. A site's share of the time includes its vibrations' free energy, and a rate from the lowest site counts only for that site's share. Only the sites and saddles that matter most were converged at 540 eV, and have their own hybrids and modes. The rest keep the search's energies, moved as those moved on average, though a hybrid can reorder them by a few tenths of an eV. A linear fit of ours, of the hybrids' energies to interatomic distances, then picked any further minima of charge +2 that a hybrid might put under the lowest, and up to three of those were converged too. One was passed over if it lay in another relaxed film, or if its own or a neighbour's undoing showed a gain in r²SCAN, or by that fit one of over half its depth in a hybrid. No value is the fit's. It also picked saddles to converge, where their assumed heights made a hybrid's way across seem too low or too high. A step's free energy is never taken as lower than that of either end. Where unconverged minima more than halved D in that way, the weightiest were converged too. A missed hop would make D too low, and a missed deeper site too high. A real film also has rarer and deeper sites than one cell, and other defects that trap, so fewer defects should move more slowly there. A formation energy has the Fermi level at the same method's conduction edge, with the atoms at rest, counts O from ½O₂ and H from ½H₂, and has Kumagai and Oba's correction for a charge's images, as the mean over the cell's converged structures at that charge. The level is the Fermi level at which the lowest forms that were found at the two charges tie, wherever they lie in the cell. It's counted from that edge, so one in the gap is negative. D is the vacancy's, as the net flow of O that it carries, and not a tracer's. D at the edge is for the Fermi level at the conduction edge, if the ionised vacancy freely becomes the cell's lowest neutral one, which is assumed not to move. That one's hops would raise it, and a lower neutral form would lower it. It leaves out the charge +1, and the change in vibrations between those two. In, Ga and Zn count as bonded to O within 2.65, 2.35 and 2.5 Å, and to H within 2.45, 2.2 and 2.25. A bond to O is broken or made if it passes that by 0.15 Å on both sides. Each quantity is over those cells that have it. Without the gains that were added back, r²SCAN's mean barrier in the search would be 1.54 eV and not 1.40.", "film's_making": "The film is modelled by 8 cubic, periodic and stoichiometric cells of 180 atoms, with no surface and no hydrogen of their own. A learned potential cooled each from a melt, at 10 K/ps from 1,900 to 700 K, at no pressure. r²SCAN relaxed the cells to zero pressure, though a cube keeps a shear stress of about 1 GPa, and aged them: it put a vacancy (neutral, and +2) or a proton at each O, or a hydride beside each metal atom, relaxed, undid that and relaxed again, and kept any form that was over 0.04 eV lower with no O–O or metal–metal bond. A wider search can still find lower ones. A sputtered or ALD film isn't made so, and its structure may differ.", "known_errors": {"sites": "In six cells of different compositions, r²SCAN's search for the ionised vacancy went on with more starts at every O, about 65% more hops and a longer anneal at 1,000 K, which lowered the lowest site in two, by 0.05 and 0.15 eV (2 and 10% of the long-range barrier). None of those cells was of lowered density. A minimum that is nearer to several relaxed films than to the first takes the greatest of their gains, which may be too much. At the search's own sites every method takes r²SCAN's gain, which the lowest has in about a third of the cells. Some of a site's depth in a hybrid may be a gain of the film's that r²SCAN lacks. The remaining tests were of defects at single sites in such films. Forms in five compositions were relaxed again in cells eight times as large, in r²SCAN at the lower cutoff and with no new search. Some bare vacancies then gave their electrons to the band, and fell by 0.4 to 1.5 eV (30% of r²SCAN's gap or more), so the small cell can hold forms that a film wouldn't. They were all three neutral ones whose filled level lay within 0.3 eV of the conduction edge, three of 13 from there to 0.7, and seven of nine at +1 within 0.6, but none of 13 deeper forms. With electrons kept at the defect, 39 levels moved by 0.05 eV (root mean square; 4% of that gap), and 81 formation energies by 0.06, but 20 others, in which more than five atoms move over 0.5 Å, by 0.18 (15%). At the same structures, 16 r²SCAN levels differed in VASP by 0.04 eV, and 40 formation energies by 0.07 (root mean squares; 3 and 5% of the gap). From each method's conduction edge, 29 levels lay on average 0.57 eV higher in r²SCAN than in the RPA with G₀W₀'s edge, and 0.40 higher in HSE06 (19 and 14% of G₀W₀'s gap). DD-PBE0's and HISS's differed from the RPA's by 2 and 5% of it (root mean squares), though their gaps are 17% wider.", "diffusion": "An ionised vacancy's change fills much of so small a cell, so one cell's figures are rough. In six cells of different compositions, r²SCAN's search went on with more starts at every O, about 65% more hops and a longer anneal at 1,000 K. That found a lower way across in three, by 0.10 to 0.32 eV, and moved the barrier by 0.13 eV (root mean square; 9%) and D at 300 °C by 0.9 of a decade. In 12 cells the lowest site and the two weightiest saddles were converged again in a cell eight times as large, in r²SCAN at the lower cutoff and with no new search. The heights of 19 saddles moved by 0.27 eV (root mean square; 19% of the mean barrier), and by up to 0.8, while 5 didn't converge. None of those cells was of lowered density. A minimum that is nearer to several relaxed films than to the first takes the greatest of their gains, which may be too much. At the search's own sites every method takes r²SCAN's gain, which the lowest has in about a third of the cells. Some of a site's depth in a hybrid may be a gain of the film's that r²SCAN lacks. The remaining tests were of single hops in such films. At the full cutoff and with opposite finite differences, 12 hops' r²SCAN prefactors moved by 0.08 of a decade (root mean square; 20%), but the harmonic approximation itself wasn't tested. At the same structures, 31 r²SCAN barriers differed in VASP by 0.05 eV (root mean square; 6%). Against the RPA at the same structures, 36 barriers of defects with H were on average 12% lower in r²SCAN, and 7 to 8% in HSE06 and DD-PBE0, while HISS's scattered by 12%. For 24 of bare vacancies, the root mean square difference was 5% in HSE06 and DD-PBE0, 10% in r²SCAN and 14% in HISS."}, "lab_check": {"sites": "We found no measured thermodynamic level or formation energy of this defect in an amorphous film, so those and their trends with composition are unchecked. In crystalline ZnO, each method makes the vacancy deep, with no stable +1 charge, as is observed. Its filled level's depth there was 32% (1.0 eV) less than its absorption peak's energy in HSE06, which misses our bar of 0.8 eV, and 9 to 11% less in DD-PBE0 and HISS. With no bar set, 53 neutral vacancies' filled levels in amorphous InGaZnO₄ were compared with the mean optical depths of states in two sorts of transistor, which were put down to vacancies only by comparison with DFT. On average HSE06's were 17 and 31% too shallow, DD-PBE0's 36 and 13% too deep, and HISS's within 15%. HSE06's gap of amorphous InGaZnO₄ is 21% under measured ones, and DD-PBE0's and HISS's are 8 to 9% over.", "diffusion": "We found no measured barrier or rate that is known to be this defect's, so these values are unchecked. Models of films' anneals and transistors' drift that were built on like calculations have missed their tests against measurements."}, "density_g/cm³": 6.02, "cells": 8, "the level (+2/0) between a cell's lowest forms, from the conduction edge, in eV": {"cells": 8, "mean": {"r²SCAN": 0.45, "HSE06": 0.25, "DD-PBE0": -0.13, "HISS": 0.0, "HSE06, relaxed": 0.21}, "standard_deviation": {"r²SCAN": 0.11, "HSE06": 0.12, "DD-PBE0": 0.12, "HISS": 0.16, "HSE06, relaxed": 0.11}, "least": {"r²SCAN": 0.26, "HSE06": 0.05, "DD-PBE0": -0.35, "HISS": -0.21, "HSE06, relaxed": 0.01}, "most": {"r²SCAN": 0.56, "HSE06": 0.38, "DD-PBE0": 0.0, "HISS": 0.29, "HSE06, relaxed": 0.32}}, "a cell's lowest formation energy at charge +2, with the Fermi level at the conduction edge, in eV": {"cells": 8, "mean": {"r²SCAN": 1.75, "HSE06": 1.91, "DD-PBE0": 2.72, "HISS": 2.75, "HSE06, relaxed": 1.99}, "standard_deviation": {"r²SCAN": 0.14, "HSE06": 0.2, "DD-PBE0": 0.21, "HISS": 0.33, "HSE06, relaxed": 0.2}, "least": {"r²SCAN": 1.56, "HSE06": 1.53, "DD-PBE0": 2.31, "HISS": 2.22, "HSE06, relaxed": 1.62}, "most": {"r²SCAN": 1.96, "HSE06": 2.13, "DD-PBE0": 2.98, "HISS": 3.36, "HSE06, relaxed": 2.25}}, "a cell's lowest formation energy at charge 0, with the Fermi level at the conduction edge, in eV": {"cells": 8, "mean": {"r²SCAN": 2.66, "HSE06": 2.42, "DD-PBE0": 2.46, "HISS": 2.75, "HSE06, relaxed": 2.41}, "standard_deviation": {"r²SCAN": 0.21, "HSE06": 0.21, "DD-PBE0": 0.22, "HISS": 0.27, "HSE06, relaxed": 0.21}, "least": {"r²SCAN": 2.25, "HSE06": 2.04, "DD-PBE0": 2.08, "HISS": 2.35, "HSE06, relaxed": 2.04}, "most": {"r²SCAN": 2.85, "HSE06": 2.65, "DD-PBE0": 2.71, "HISS": 3.1, "HSE06, relaxed": 2.65}}, "the long-range barrier at charge +2, in eV": {"cells": 8, "mean": {"r²SCAN": 1.4, "HSE06": 1.45, "DD-PBE0": 1.48, "HISS": 1.71, "HSE06, relaxed": 1.44}, "standard_deviation": {"r²SCAN": 0.23, "HSE06": 0.29, "DD-PBE0": 0.3, "HISS": 0.35, "HSE06, relaxed": 0.29}, "least": {"r²SCAN": 1.07, "HSE06": 0.91, "DD-PBE0": 0.89, "HISS": 0.96, "HSE06, relaxed": 0.89}, "most": {"r²SCAN": 1.76, "HSE06": 1.75, "DD-PBE0": 1.77, "HISS": 2.21, "HSE06, relaxed": 1.74}}, "D's activation energy from 100 to 400 °C, in eV": {"cells": 8, "mean": {"r²SCAN": 1.35, "HSE06": 1.39, "DD-PBE0": 1.43, "HISS": 1.63, "HSE06, relaxed": 1.38}, "standard_deviation": {"r²SCAN": 0.24, "HSE06": 0.27, "DD-PBE0": 0.27, "HISS": 0.32, "HSE06, relaxed": 0.27}, "least": {"r²SCAN": 1.06, "HSE06": 0.92, "DD-PBE0": 0.93, "HISS": 0.95, "HSE06, relaxed": 0.93}, "most": {"r²SCAN": 1.77, "HSE06": 1.68, "DD-PBE0": 1.72, "HISS": 2.08, "HSE06, relaxed": 1.69}}, "the formation energy at charge +2 at the top of the lowest way of hops across a cell, with the Fermi level at the conduction edge, in eV": {"cells": 8, "mean": {"r²SCAN": 3.15, "HSE06": 3.36, "DD-PBE0": 4.2, "HISS": 4.46, "HSE06, relaxed": 3.43}, "standard_deviation": {"r²SCAN": 0.2, "HSE06": 0.24, "DD-PBE0": 0.25, "HISS": 0.31, "HSE06, relaxed": 0.24}, "least": {"r²SCAN": 2.8, "HSE06": 3.01, "DD-PBE0": 3.81, "HISS": 3.9, "HSE06, relaxed": 3.08}, "most": {"r²SCAN": 3.37, "HSE06": 3.63, "DD-PBE0": 4.53, "HISS": 4.99, "HSE06, relaxed": 3.7}}, "log10 of D, in cm²/s, at 100 °C": {"cells": 8, "mean": {"r²SCAN": -20.1, "HSE06": -20.4, "DD-PBE0": -20.8, "HISS": -23.5, "HSE06, relaxed": -20.2}, "standard_deviation": {"r²SCAN": 2.6, "HSE06": 3.3, "DD-PBE0": 3.3, "HISS": 3.8, "HSE06, relaxed": 3.3}}, "log10 of D, in cm²/s, at 200 °C": {"cells": 8, "mean": {"r²SCAN": -16.2, "HSE06": -16.4, "DD-PBE0": -16.7, "HISS": -18.8, "HSE06, relaxed": -16.3}, "standard_deviation": {"r²SCAN": 1.9, "HSE06": 2.6, "DD-PBE0": 2.5, "HISS": 3.0, "HSE06, relaxed": 2.6}}, "log10 of D, in cm²/s, at 300 °C": {"cells": 8, "mean": {"HISS": -15.8}, "standard_deviation": {"r²SCAN": 1.5, "HSE06": 2.1, "DD-PBE0": 2.1, "HISS": 2.4, "HSE06, relaxed": 2.1}}, "log10 of D, in cm²/s, at 400 °C": {"cells": 8, "mean": {"r²SCAN": -12.0, "HSE06": -12.0, "DD-PBE0": -12.2, "HISS": -13.6, "HSE06, relaxed": -11.9}, "standard_deviation": {"r²SCAN": 1.2, "HSE06": 1.8, "DD-PBE0": 1.8, "HISS": 2.1, "HSE06, relaxed": 1.8}}, "log10 of D at the edge, in cm²/s, at 100 °C": {"cells": 8, "mean": {"r²SCAN": -20.1, "HSE06": -20.4, "DD-PBE0": -24.3, "HISS": -25.3, "HSE06, relaxed": -20.2}, "standard_deviation": {"r²SCAN": 2.6, "HSE06": 3.3, "DD-PBE0": 3.8, "HISS": 3.9, "HSE06, relaxed": 3.3}}, "log10 of D at the edge, in cm²/s, at 200 °C": {"cells": 8, "mean": {"r²SCAN": -16.2, "HSE06": -16.4, "DD-PBE0": -19.3, "HISS": -20.2, "HSE06, relaxed": -16.3}, "standard_deviation": {"r²SCAN": 1.9, "HSE06": 2.6, "DD-PBE0": 2.9, "HISS": 2.9, "HSE06, relaxed": 2.6}}, "log10 of D at the edge, in cm²/s, at 300 °C": {"cells": 8, "standard_deviation": {"r²SCAN": 1.5, "HSE06": 2.1, "DD-PBE0": 2.3, "HISS": 2.3, "HSE06, relaxed": 2.1}}, "log10 of D at the edge, in cm²/s, at 400 °C": {"cells": 8, "mean": {"r²SCAN": -12.0, "HSE06": -12.0, "HISS": -14.6, "HSE06, relaxed": -11.9}, "standard_deviation": {"r²SCAN": 1.2, "HSE06": 1.8, "DD-PBE0": 1.8, "HISS": 1.8, "HSE06, relaxed": 1.8}}, "r²SCAN's_energy_at_charge_+2_after_a_plain_relaxation,_over_its_cell's_mean,_by_the_metals_about_the_O_eV": {"InGa3": "-0.23, with a standard deviation of 0.65 over 24 sites", "In2Ga2": "-0.14, with a standard deviation of 0.76 over 95 sites", "In4": "-0.09, with a standard deviation of 0.70 over 36 sites", "In3Ga": "-0.02, with a standard deviation of 0.77 over 119 sites", "In2Ga": "-0.02, with a standard deviation of 0.74 over 228 sites", "In3": "0.05, with a standard deviation of 0.61 over 52 sites", "InGa2": "0.08, with a standard deviation of 0.81 over 241 sites", "Ga3": "0.16, with a standard deviation of 0.92 over 56 sites"}}